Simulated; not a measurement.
{"property": "formation energy and charge levels of a defect in a 2D semiconductor or insulator", "host": "monolayer ZrSe₂ (1T)", "formula": "ZrSe2", "defect": "W on a site of Zr", "symbol": "W_Zr", "series": ["Atoms on a site of Zr, in monolayer ZrSe₂, with what is put in changing", "Monolayers with W on the site of a cation, with the host changing"], "method": "Plane-wave PAW DFT in our DFT code, on a free-standing monolayer that repeats only in its plane, with no symmetry and no vibrations. r²SCAN+rVV10 made 64 rough relaxations in a cell of 36 sites at one k-point, from different sites, remade bonds, random moves and net spins, and from the lowest neutral shapes among 120 relaxations in the learned potential PET-MAD and in another. r²SCAN+rVV10 relaxed the lowest few at each charge in the main cell of 108 sites at Γ, and HSE06, which has no dispersion here, relaxed the lowest few of those, and each charge's shape at the next. r²SCAN+rVV10 also tried HSE06's lowest. rev-vdW-DF2 relaxed only r²SCAN+rVV10's lowest, or failing that HSE06's. Each of these three functionals has its own lattice, which is held. Forces were brought under 0.025 eV/Å. The charges from −2 to +2 were tried. The screened hybrid is a single point on HSE06's structure. It is r²SCAN with a share of exact exchange that follows the sheet's calculated screening, from 7% at short range to 100% at long range. Spin–orbit coupling is only in the values that name it, which are single points with any moment along the normal. Each listed charge's lowest state in the main cell was tested by our DFT code's search for lower electronic states. A charged cell is corrected to a lone defect by our own form of the dielectric-slab correction (after Komsa and others, Phys. Rev. X 4, 031044), with r²SCAN+rVV10's static polarisabilities and the far atoms' potentials.", "lab_check_and_known_error": "This kind missed its lab check for levels, sites and ionisation energies, and passed it for the type of doping. The levels were measured by tunnelling in Mo and W dichalcogenides on substrates, while these sheets are free, and are themselves uncertain by 0.1 to 0.35 eV. With spin–orbit shifts added, HSE06's one-electron levels missed 21 measured depths by 0.30 eV on average (14% of the gap, against a mark of 10%), mostly by being shallower, and ordered 87% of clearly different pairs rightly. Its charge transition levels missed 12 by 0.29 eV (15%), the screened hybrid's by 0.27 (14%), and both ordered only 55% rightly. HSE06 had the measured type of doping in 24 of 26 cases, and the site, shape or spin in 10 of 14, some of them measured on thicker crystals, and two hosts' ionisation energies missed by 3% on average. Before doubtful measurements were set aside those were 25 of 29, 10 of 15 and, for three hosts, 6%. No formation energy was checked against a measurement. In r²SCAN+rVV10, and mostly in Mo and W dichalcogenides, a cell about twice as large moved formation energies and levels by 0.02 eV on average (under 1% of the mean energy or gap), though a shallow carrier's can move by 0.2. In that functional VASP repeated 49 formation energies to 0.02 eV on average (0.7% of their mean size), and 99 levels to under 0.01 eV (0.3% of the gap). In 59 cases from across this kind, a search with three times the starts found an HSE06 state that was over 0.1 eV lower (4% of a typical gap) at 10 of 195 charges, by up to 0.85 eV, though at none in a Mo or W dichalcogenide.", "definitions": "A defect counts as named while its guests stay near their sites and no other atom leaves its own by most of a bond. Other defects of the same atoms, such as swaps, weren't searched in full. Charge transition levels are thermodynamic, between the lowest shapes and spins found at each charge, and include the weakly screened energy of charging a sheet in vacuum. Of the band gaps, only the screened hybrid's and G₀W₀'s have that energy too, so a level just beyond another method's edge (a negative depth) can be inside a free sheet's gap. The screened hybrid's depths can be a few tenths of an eV too large, as its gap is mostly wider than G₀W₀'s and lacks spin–orbit coupling. A substrate or a dielectric would narrow the gap, and make donors and acceptors shallower. A carrier spreads over the cell if its mean weight on the outer half of the atoms is over 60% of that on all. A charge that is only such a carrier isn't counted, and a method that doesn't hold a charge has no value for its levels. A defect that is positive at mid-gap acts as a donor, and one that is negative as an acceptor, while a neutral one may still be a deep trap. There two charges are given where a level lies within 0.1 eV, and a neutral defect's spread carrier counts as given up. The screening length is 2π times the in-plane polarisability. One-electron levels are Kohn–Sham eigenvalues above that method's valence band, aligned by the far atoms with no charge correction. They're among the ten bands on either side of the last filled one, less those that spread over the cell. Without spin or spin–orbit coupling each holds two electrons. HSE06's solid reservoirs have r²SCAN+rVV10's cells, which are scaled to its own minimum unless they hold layers, chains or molecules. In a limit that is rich in one of the host's elements, the monolayer sets the other's, and no further compound is considered. A method in which the monolayer is unstable against its elements has no such limits. Heights count from the bent sheet, and nearest atoms are in Å from the defect's middle, with z along the normal. Moments are Hirshfeld's. A small v is a vacancy.", "notes": ["W_Zr(+1) has its W 0.02 Å from the site in r²SCAN+rVV10, from which rev-vdW-DF2 starts, against HSE06's 0.29.", "At the charge -2, HSE06 didn't hold a further electron at the defect."], "host_values": {"lattice_constants_Å": {"HSE06": [3.792], "r²SCAN+rVV10": [3.793], "rev-vdW-DF2": [3.777]}, "bonds_in_HSE06_Å": {"Zr–Se": [2.69]}, "band_gap_eV": {"HSE06": 1.21, "screened hybrid": 1.82, "r²SCAN+rVV10": 0.84, "rev-vdW-DF2": 0.46, "r²SCAN+rVV10 with spin–orbit coupling": 0.69, "G₀W₀ from r²SCAN, on HSE06's structure": 1.74}, "valence_band_from_the_vacuum_eV": {"HSE06": -6.18, "screened hybrid": -6.5, "r²SCAN+rVV10": -5.99, "rev-vdW-DF2": -5.76, "r²SCAN+rVV10 with spin–orbit coupling": -5.83}, "static_screening_length_in_r²SCAN+rVV10_Å": 169.1, "carriers_trapped_by_the_perfect_sheet": {"about": "In the same cells and methods, the sheet with no defect was searched for a pair of holes or of electrons that traps itself, from joined atoms and broken bonds, and in HSE06 for a single carrier, from a few distortions. A positive depth means that they are lower trapped than in the band, and a negative one that the state is metastable. No barrier to trapping was calculated, and none of this was checked against a measurement.", "states": [{"carriers": "two holes", "structure_in_HSE06": "Of the host's atoms, these have drawn together: Se–Se from 3.79 to 2.39 Å. Of the host's atoms, these have drawn apart: Se–Zr from 2.69 to 3.69 Å (×2). The sheet bends by 0.3 Å across the cell.", "transition": "(+2/0)", "above_the_valence_band_eV": {"HSE06": -0.48, "screened hybrid": -0.25, "r²SCAN+rVV10": -0.73}}]}, "formation_energy_eV_per_formula_unit": {"HSE06": -4.71, "r²SCAN+rVV10": -4.49, "rev-vdW-DF2": -3.9}}, "formation_energy_when_neutral_eV": {"from bcc W and hcp Zr": {"HSE06": 4.44, "r²SCAN+rVV10": 4.51, "rev-vdW-DF2": 4.08}, "on the two limits": "They are lower bounds, since a guest's own compounds with the host's elements may form first, which can raise them by several eV.", "Zr-rich, with W from bcc W": {"HSE06": 4.44, "r²SCAN+rVV10": 4.51, "rev-vdW-DF2": 4.08}, "Se-rich, with W from bcc W": {"HSE06": -0.27, "r²SCAN+rVV10": 0.02, "rev-vdW-DF2": 0.18}}, "charge_with_the_Fermi_level_at_mid_gap": {"HSE06": "0 or -1", "screened hybrid": "0 or -1", "r²SCAN+rVV10": "0 or -1", "rev-vdW-DF2": "0 or -1"}, "charges_stable_within_the_gap": {"HSE06": [1, 0, -1], "screened hybrid": [2, 1, 0, -1]}, "charge_transition_levels": [{"transition": "(+2/+1)", "from_the_vacuum_eV": {"HSE06": -6.26, "screened hybrid": -6.25, "r²SCAN+rVV10": -6.15, "rev-vdW-DF2": -5.99, "r²SCAN+rVV10 with spin–orbit coupling": -6.13}, "above_the_valence_band_eV": {"HSE06": -0.09, "screened hybrid": 0.25, "r²SCAN+rVV10": -0.16, "rev-vdW-DF2": -0.23, "r²SCAN+rVV10 with spin–orbit coupling": -0.3}, "below_the_conduction_band_eV": {"HSE06": 1.29, "screened hybrid": 1.57, "r²SCAN+rVV10": 1.0, "rev-vdW-DF2": 0.69, "r²SCAN+rVV10 with spin–orbit coupling": 0.99}}, {"transition": "(+1/0)", "from_the_vacuum_eV": {"HSE06": -5.9, "screened hybrid": -5.91, "r²SCAN+rVV10": -5.83, "rev-vdW-DF2": -5.69, "r²SCAN+rVV10 with spin–orbit coupling": -5.82}, "above_the_valence_band_eV": {"HSE06": 0.28, "screened hybrid": 0.59, "r²SCAN+rVV10": 0.16, "rev-vdW-DF2": 0.08, "r²SCAN+rVV10 with spin–orbit coupling": 0.01}, "below_the_conduction_band_eV": {"HSE06": 0.92, "screened hybrid": 1.23, "r²SCAN+rVV10": 0.68, "rev-vdW-DF2": 0.38, "r²SCAN+rVV10 with spin–orbit coupling": 0.68}}, {"transition": "(0/-1)", "from_the_vacuum_eV": {"HSE06": -5.5, "screened hybrid": -5.52, "r²SCAN+rVV10": -5.48, "rev-vdW-DF2": -5.44, "r²SCAN+rVV10 with spin–orbit coupling": -5.46}, "above_the_valence_band_eV": {"HSE06": 0.67, "screened hybrid": 0.97, "r²SCAN+rVV10": 0.51, "rev-vdW-DF2": 0.32, "r²SCAN+rVV10 with spin–orbit coupling": 0.38}, "below_the_conduction_band_eV": {"HSE06": 0.53, "screened hybrid": 0.85, "r²SCAN+rVV10": 0.33, "rev-vdW-DF2": 0.13, "r²SCAN+rVV10 with spin–orbit coupling": 0.31}}], "agreement_of_the_methods": "HSE06, r²SCAN+rVV10 and rev-vdW-DF2 agree on the sign of the formation energy from the elements, and span 0.43 eV, or 10% of the largest. HSE06, screened hybrid, r²SCAN+rVV10 and rev-vdW-DF2 agree on its charge at mid-gap, though a level lies close to there. From the vacuum, the 4 functionals' (+2/+1) levels span 0.27 eV, or 22% of HSE06's gap. From the vacuum, the 4 functionals' (+1/0) levels span 0.22 eV, or 18% of HSE06's gap. From the vacuum, the 4 functionals' (0/-1) levels span 0.08 eV, or 7% of HSE06's gap.", "states": [{"charge": 2, "method": "HSE06", "net_spin_μB": 0, "structure": "One W lies 0.32 Å along the normal and 0.25 Å sideways from a site of Zr, with 6 Se at 2.34, 2.43, 2.49, 2.53, 2.63 and 2.90 Å and 5 Zr at 3.70, 3.76, 3.81, 3.96 and 4.00 Å.", "Bader_charges_e": ["W +1.61"], "one_electron_levels_in_the_gap_eV": {"HSE06": ["0.90: empty, 40% on W, 39% on Se, 21% on Zr", "0.98: empty, 41% on Se, 32% on W, 28% on Zr", "1.03: empty, 43% on Se, 30% on W, 27% on Zr"], "r²SCAN+rVV10 with spin–orbit coupling": ["0.33 (×2): empty", "0.42 (×2): empty", "0.60 (×2): empty"]}, "charge_correction_eV": 1.63, "nearest_atoms": ["W 0.00 0.00 -0.29", "Se -0.13 -1.90 -1.66", "Se 1.65 1.30 -1.51", "Se -1.80 -0.79 1.46", "Se 1.57 -0.80 1.47", "Se -1.90 1.25 -1.41", "Se -0.09 2.24 1.55", "Zr 1.88 -3.17 0.05", "Zr 3.75 0.20 0.01", "Zr -1.97 3.51 0.20", "Zr -2.14 -3.13 0.14", "Zr -3.94 0.20 0.09", "Zr 1.73 3.57 0.20"]}, {"charge": 1, "method": "HSE06", "net_spin_μB": 1, "structure": "One W lies 0.16 Å along the normal and 0.24 Å sideways from a site of Zr, with 6 Se at 2.36, 2.55 (×2), 2.60 (×2) and 2.80 Å and 6 Zr at 3.70 (×2), 3.77 (×2) and 3.96 (×2) Å.", "largest_moments_μB": ["W 0.81"], "Bader_charges_e": ["W +1.54"], "one_electron_levels_in_the_gap_eV": {"HSE06": ["0.98: up, empty, 41% on Se, 31% on W, 28% on Zr", "1.01: up, empty, 41% on Se, 31% on W, 28% on Zr", "1.14: down, empty, 48% on Zr, 38% on Se, 14% on W"], "r²SCAN+rVV10 with spin–orbit coupling": ["0.25: empty", "0.38: empty", "0.48: empty", "0.58: empty"]}, "charge_correction_eV": 0.41, "nearest_atoms": ["W 0.00 0.00 -0.15", "Se 1.62 0.94 -1.58", "Se -1.97 -1.14 1.49", "Se -0.21 1.91 1.53", "Se 1.55 -1.13 1.53", "Se -0.21 -2.19 -1.53", "Se -2.01 0.91 -1.53", "Zr 3.68 -0.17 0.14", "Zr 1.69 3.28 0.14", "Zr -3.95 -0.14 0.04", "Zr -2.10 -3.36 0.04", "Zr 1.66 -3.38 -0.02", "Zr -2.10 3.13 -0.02"], "next_states_found": [{"higher_by_eV": {"HSE06": 0.04}, "net_spin_μB": 1, "structure": "One W lies on a site of Zr, with 6 Se at 2.54 (×2), 2.56 (×2) and 2.58 (×2) Å and 6 Zr at 3.78 (×3) and 3.80 (×3) Å."}]}, {"charge": 0, "method": "HSE06", "net_spin_μB": 2, "structure": "One W lies on a site of Zr, with 6 Se at 2.58 (×2), 2.59 (×2) and 2.63 (×2) Å and 6 Zr at 3.71 (×3), 3.73 and 3.79 (×2) Å.", "largest_moments_μB": ["W 1.44", "Se 0.07", "Se 0.07"], "Bader_charges_e": ["W +1.44"], "one_electron_levels_in_the_gap_eV": {"HSE06": ["0.95: up, empty, 36% on Se, 34% on W, 30% on Zr"], "r²SCAN+rVV10 with spin–orbit coupling": ["0.01: filled", "0.38: empty"]}, "nearest_atoms": ["W 0.00 0.00 -0.01", "Se -0.01 -2.07 -1.54", "Se 1.80 -1.02 1.53", "Se 0.00 2.09 1.53", "Se -1.81 1.05 -1.53", "Se -1.82 -1.04 1.60", "Se 1.81 1.06 -1.60", "Zr -1.87 -3.21 0.05", "Zr 3.71 0.01 -0.05", "Zr 1.85 3.23 -0.05", "Zr -3.72 0.02 0.05", "Zr 1.89 -3.27 0.00", "Zr -1.90 3.29 0.00"]}, {"charge": -1, "method": "HSE06", "net_spin_μB": 3, "structure": "One W lies on a site of Zr, with 6 Se at 2.64 Å and 6 Zr at 3.69 Å.", "largest_moments_μB": ["W 1.99", "Se 0.07", "Se 0.07", "Se 0.07", "Se 0.07", "Se 0.07", "Zr 0.07"], "Bader_charges_e": ["W +1.27"], "one_electron_levels_in_the_gap_eV": {"HSE06": ["0.05: up, filled, 47% on W, 36% on Se, 17% on Zr", "0.13 (×2): up, filled, 44% on Se, 40% on W, 17% on Zr"], "r²SCAN+rVV10 with spin–orbit coupling": ["0.02 (×2): filled", "0.15: filled"]}, "charge_correction_eV": 0.41, "nearest_atoms": ["W 0.00 0.00 0.01", "Se -1.83 1.06 -1.58", "Se 1.83 1.06 -1.58", "Se 0.00 -2.11 -1.58", "Se 1.83 -1.05 1.60", "Se -1.83 -1.05 1.60", "Se 0.00 2.12 1.59", "Zr 1.84 -3.18 0.01", "Zr -1.85 -3.18 0.01", "Zr 3.68 0.00 0.01", "Zr 1.84 3.19 0.00", "Zr -1.84 3.19 0.00", "Zr -3.69 0.01 0.01"]}], "run_times": ["r²SCAN+rVV10 single point in our DFT code (36 atoms): 15 s on 4 vCPUs (AMD EPYC).", "r²SCAN+rVV10 rough relaxations of the search, up to eight in turn, in our DFT code, 18 runs (36 atoms): 83 to 1,128 s each on 4 vCPUs (AMD EPYC, Intel Xeon).", "relaxations with a learned potential, and not DFT (36 atoms): 8 s on one shared H100.", "relaxations with the learned potential PET-MAD, and not DFT (36 atoms): 140 s on 16 vCPUs (AMD EPYC).", "r²SCAN+rVV10 single point in our DFT code, 6 runs (108 atoms): 42 to 135 s each on 16 vCPUs (AMD EPYC, Intel Xeon).", "r²SCAN+rVV10 relaxation in our DFT code, 10 runs (108 atoms): 131 to 581 s each on 16 vCPUs (AMD EPYC, Intel Xeon).", "HSE06 single point in our DFT code (108 atoms): 16 s on one H200.", "HSE06 relaxation in our DFT code, 4 runs (108 atoms): 239 to 711 s each on 16 vCPUs (AMD EPYC, Intel Xeon).", "HSE06 relaxation in our DFT code, 5 runs (108 atoms): 15 to 36 s each on one H200.", "HSE06 search for a lower electronic state in our DFT code, 3 runs (108 atoms): 35 to 57 s each on one H200.", "r²SCAN+rVV10 search for a lower electronic state in our DFT code, 4 runs (108 atoms): 178 to 627 s each on 16 vCPUs (AMD EPYC, Intel Xeon).", "screened hybrid single point in our DFT code (108 atoms): 32 s on one H200.", "screened hybrid single point with a search for a lower electronic state in our DFT code (108 atoms): 55 s on one H100.", "rev-vdW-DF2 single point in our DFT code (108 atoms): 57 s on 16 vCPUs (AMD EPYC).", "rev-vdW-DF2 relaxation with a search for a lower electronic state in our DFT code, 4 runs (108 atoms): 72 to 560 s each on 16 vCPUs (AMD EPYC, Intel Xeon).", "r²SCAN+rVV10 spin–orbit single point in our DFT code (108 atoms): 15 s on one H200.", "r²SCAN+rVV10 spin–orbit single point with a search for a lower electronic state in our DFT code, 4 runs (108 atoms): 22 to 48 s each on one H200.", "HSE06 search for a lower electronic state in our DFT code (108 atoms): 50 s on one H100.", "screened hybrid single point with a search for a lower electronic state in our DFT code, 3 runs (108 atoms): 100 to 145 s each on one H200."]}